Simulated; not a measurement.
{"material": "amorphous Y₀.₇Al₀.₃O₁.₀₉N₀.₂₇ on monolayer WS₂", "family": "amorphous insulators on monolayer channels", "design": {"channel": "WS2", "host": "Y", "guest": "Al", "share": 0.3, "nitrogen": 0.2}, "what": "one cell of amorphous Y₀.₇Al₀.₃O₁.₀₉N₀.₂₇", "formula": "Al13Y31N12O48", "method": "Quenched from the melt with the learned potential PET-MAD, which also gave the vibrations, and relaxed with its cell in r²SCAN (our DFT code). The gap with vibrations is from one snapshot, so its difference from the gap at rest is noisy. A gap is at Γ. It passes over one filled level for every 20 anions, and up to as many empty ones that are spread over fewer than ten atoms. The optical permittivity is from r²SCAN in VASP.", "check_against_measurements": {"summary": "This method failed its check, against 20 barriers for holes by photoemission on MoS₂ and WS₂ of one or more layers. A change of insulator was 1.31 eV off (root mean square), where 0.5 was allowed and predicting no change gives 1.28. The values were 1.0 eV off, and the worst, one each of TiO₂ and ZnO, 2.5 eV. Three changes of channel on silica were 0.95 eV off, against 0.57. Six conduction edges by internal photoemission were from 0.4 eV too low to 1.4 eV too high. These figures are from before hydrogen was tethered to the anions in the melt. The channel's gap, which the barrier for electrons subtracts, is unchecked, as are the density, the permittivity and the bonds.", "properties": {}}, "caveats": ["By our own rule, a cell is partly crystallised if its cations' strongest Bragg peak is over half a perfect crystal's. Glassy ones have 0.15 to 0.4 of it, and some lie between.", "The hybrid's gaps of these glasses can miss those of real films by about 2 eV either way. Silica's is 9.9 eV against a measured 8.9 (Afanas'ev and Stesmans, 2000)."], "quench_ps": 13.8, "partly_crystallised": false, "density_g_cm3": 4.689, "optical_permittivity_zz": 4.038, "gap_ev": {"r2scan": 3.353, "hse06": 4.144, "dielectric_dependent_pbe0": 4.851, "dielectric_dependent_pbe0_with_vibrations": 4.413}, "cations": {"Al": {"anions_around": 4.154, "median_bond_angstrom": 1.816}, "Y": {"anions_around": 6.516, "median_bond_angstrom": 2.325}}, "largest_force_left_ev_angstrom": 0.034, "structure_from_learned_potential": {"lattice_angstrom": [[11.31, 0.0, 0.0], [0.0, 11.31, 0.0], [0.0, 0.0, 11.31]], "sites_fractional": [["O", 0.2375, 0.0347, 0.9237], ["Al", 0.4988, 0.5604, 0.919], ["Y", 0.3277, 0.9513, 0.087], ["O", 0.6314, 0.3466, 0.6708], ["Al", 0.3711, 0.3003, 0.9818], ["Y", 0.3266, 0.6379, 0.1543], ["O", 0.1229, 0.9372, 0.4242], ["Al", 0.0045, 0.6514, 0.4302], ["O", 0.7304, 0.8412, 0.5746], ["O", 0.9032, 0.0438, 0.3157], ["Y", 0.2971, 0.7291, 0.8505], ["O", 0.5969, 0.0462, 0.742], ["N", 0.0299, 0.4367, 0.6469], ["O", 0.7001, 0.8104, 0.8258], ["Y", 0.1066, 0.4464, 0.2], ["Y", 0.5178, 0.8147, 0.3077], ["O", 0.3035, 0.305, 0.5989], ["O", 0.0022, 0.5025, 0.0397], ["Y", 0.1269, 0.8464, 0.2548], ["O", 0.9387, 0.9461, 0.8788], ["O", 0.6799, 0.6585, 0.3949], ["Y", 0.489, 0.6833, 0.6138], ["O", 0.4681, 0.4293, 0.9885], ["Y", 0.415, 0.1589, 0.2943], ["N", 0.1418, 0.6798, 0.5145], ["O", 0.952, 0.7736, 0.3487], ["O", 0.0321, 0.2678, 0.2092], ["O", 0.8907, 0.6316, 0.542], ["O", 0.4534, 0.8361, 0.4896], ["O", 0.8711, 0.6089, 0.8009], ["Y", 0.129, 0.1698, 0.0418], ["Y", 0.8305, 0.4485, 0.6933], ["Y", 0.0836, 0.4308, 0.8799], ["O", 0.1334, 0.6175, 0.8545], ["O", 0.0946, 0.3057, 0.4536], ["N", 0.7422, 0.0971, 0.5114], ["O", 0.6868, 0.9227, 0.3384], ["Y", 0.6334, 0.2214, 0.8214], ["O", 0.847, 0.7029, 0.0531], ["Y", 0.0958, 0.9921, 0.7666], ["Y", 0.0351, 0.6835, 0.6886], ["O", 0.4932, 0.3403, 0.346], ["O", 0.6783, 0.2451, 0.0116], ["O", 0.1758, 0.823, 0.7296], ["O", 0.4152, 0.8288, 0.7269], ["Y", 0.5609, 0.3672, 0.1546], ["Al", 0.7501, 0.6938, 0.5266], ["O", 0.1871, 0.0429, 0.1903], ["Y", 0.2137, 0.4931, 0.497], ["Y", 0.0404, 0.7061, 0.0186], ["Al", 0.7298, 0.6675, 0.79], ["O", 0.1272, 0.651, 0.1856], ["Y", 0.0885, 0.1349, 0.3521], ["Y", 0.123, 0.2435, 0.6424], ["N", 0.431, 0.2077, 0.1037], ["Y", 0.6168, 0.8011, 0.9953], ["O", 0.8718, 0.3693, 0.8706], ["O", 0.2267, 0.7914, 0.0193], ["Y", 0.599, 0.0831, 0.098], ["Y", 0.798, 0.948, 0.7457], ["N", 0.9238, 0.1469, 0.0203], ["N", 0.4131, 0.5243, 0.5235], ["O", 0.4946, 0.953, 0.9779], ["N", 0.7366, 0.4625, 0.1831], ["Y", 0.6422, 0.2729, 0.4602], ["Al", 0.8574, 0.1734, 0.5917], ["O", 0.7505, 0.9488, 0.063], ["O", 0.6769, 0.6182, 0.6506], ["Al", 0.9132, 0.2156, 0.8751], ["O", 0.8403, 0.3261, 0.5244], ["O", 0.4444, 0.6854, 0.9923], ["Y", 0.5864, 0.9794, 0.5563], ["Al", 0.7512, 0.0647, 0.3487], ["Y", 0.9353, 0.9315, 0.4878], ["Al", 0.9021, 0.9866, 0.0238], ["Al", 0.9781, 0.3989, 0.4895], ["Al", 0.6541, 0.5917, 0.252], ["O", 0.821, 0.1672, 0.7526], ["O", 0.4902, 0.1467, 0.502], ["N", 0.494, 0.5669, 0.245], ["Y", 0.8188, 0.8243, 0.2122], ["Al", 0.3393, 0.1572, 0.548], ["O", 0.2739, 0.4802, 0.3086], ["N", 0.2719, 0.0547, 0.6522], ["Y", 0.3995, 0.0279, 0.8058], ["N", 0.2144, 0.3494, 0.0064], ["N", 0.6792, 0.1863, 0.2685], ["O", 0.4269, 0.5707, 0.7798], ["O", 0.9865, 0.887, 0.1161], ["Al", 0.4271, 0.4832, 0.364], ["Y", 0.8368, 0.2592, 0.1618], ["O", 0.4331, 0.2431, 0.8361], ["O", 0.4766, 0.9883, 0.2264], ["O", 0.9538, 0.8625, 0.6645], ["Y", 0.4429, 0.4001, 0.6825], ["O", 0.2705, 0.1474, 0.4108], ["O", 0.0645, 0.2162, 0.8299], ["Y", 0.8119, 0.5234, 0.0116], ["Y", 0.2558, 0.866, 0.5536], ["O", 0.6469, 0.7351, 0.175], ["O", 0.3275, 0.8046, 0.2412], ["O", 0.0075, 0.504, 0.3754], ["O", 0.6503, 0.5905, 0.9025], ["N", 0.9995, 0.1015, 0.5848]]}, "structure_after_r2scan": {"lattice_angstrom": [[11.37, 0.225, -0.219], [0.225, 11.089, -0.121], [-0.219, -0.121, 11.366]], "sites_fractional": [["O", 0.2459, 0.0438, 0.9228], ["Al", 0.5037, 0.5721, 0.9192], ["Y", 0.3371, 0.9449, 0.0809], ["O", 0.6281, 0.3493, 0.6881], ["Al", 0.3746, 0.314, 0.9867], ["Y", 0.3427, 0.6226, 0.1406], ["O", 0.1422, 0.9406, 0.4135], ["Al", 0.0035, 0.6322, 0.4227], ["O", 0.6612, 0.8246, 0.5839], ["O", 0.9101, 0.0232, 0.3342], ["Y", 0.2895, 0.7328, 0.8417], ["O", 0.5904, 0.0504, 0.74], ["N", 0.0318, 0.4306, 0.658], ["O", 0.7013, 0.8151, 0.824], ["Y", 0.1173, 0.4503, 0.1882], ["Y", 0.5218, 0.8126, 0.3089], ["O", 0.2864, 0.3254, 0.6061], ["O", 0.0038, 0.5094, 0.0349], ["Y", 0.141, 0.8342, 0.2451], ["O", 0.9344, 0.9113, 0.8708], ["O", 0.6944, 0.6707, 0.3971], ["Y", 0.5067, 0.7008, 0.6154], ["O", 0.4616, 0.4527, 0.0027], ["Y", 0.3923, 0.1718, 0.2852], ["N", 0.1323, 0.6778, 0.5149], ["O", 0.9631, 0.7573, 0.3382], ["O", 0.0384, 0.2689, 0.1985], ["O", 0.8891, 0.5768, 0.5171], ["O", 0.4384, 0.8431, 0.4829], ["O", 0.8823, 0.6042, 0.8118], ["Y", 0.1358, 0.1761, 0.0403], ["Y", 0.8132, 0.4389, 0.7026], ["Y", 0.079, 0.4313, 0.8744], ["O", 0.138, 0.6147, 0.8471], ["O", 0.0256, 0.2593, 0.4703], ["N", 0.7363, 0.087, 0.5213], ["O", 0.6868, 0.9279, 0.3235], ["Y", 0.6337, 0.221, 0.8337], ["O", 0.8432, 0.7136, 0.0444], ["Y", 0.09, 0.9936, 0.7986], ["Y", 0.0292, 0.6593, 0.6813], ["O", 0.4987, 0.3445, 0.3424], ["O", 0.6814, 0.2425, 0.0249], ["O", 0.1509, 0.8278, 0.7205], ["O", 0.399, 0.8367, 0.7226], ["Y", 0.569, 0.3711, 0.1623], ["Al", 0.7641, 0.6972, 0.5378], ["O", 0.2086, 0.0559, 0.1869], ["Y", 0.2221, 0.4936, 0.4903], ["Y", 0.0354, 0.7114, 0.0016], ["Al", 0.7412, 0.6687, 0.7971], ["O", 0.1432, 0.6501, 0.1674], ["Y", 0.0868, 0.1319, 0.3354], ["Y", 0.1138, 0.2301, 0.642], ["N", 0.44, 0.2211, 0.1068], ["Y", 0.629, 0.8066, 0.9947], ["O", 0.8628, 0.3676, 0.8816], ["O", 0.2134, 0.8061, 0.0004], ["Y", 0.6017, 0.0818, 0.1188], ["Y", 0.7881, 0.9421, 0.7209], ["N", 0.9351, 0.1337, 0.0107], ["N", 0.422, 0.5326, 0.5241], ["O", 0.5015, 0.9641, 0.9804], ["N", 0.7485, 0.4633, 0.1874], ["Y", 0.6419, 0.2746, 0.4626], ["Al", 0.8562, 0.1629, 0.599], ["O", 0.7557, 0.9552, 0.0632], ["O", 0.6967, 0.6092, 0.6567], ["Al", 0.9122, 0.2139, 0.875], ["O", 0.8268, 0.3225, 0.5438], ["O", 0.4465, 0.7031, 0.9889], ["Y", 0.5632, 0.992, 0.5529], ["Al", 0.7594, 0.0603, 0.3611], ["Y", 0.9724, 0.9129, 0.4884], ["Al", 0.9024, 0.9752, 0.0138], ["Al", 0.9633, 0.4065, 0.502], ["Al", 0.6673, 0.5956, 0.2584], ["O", 0.8135, 0.1667, 0.7575], ["O", 0.4786, 0.169, 0.4985], ["N", 0.5059, 0.5754, 0.2532], ["Y", 0.8248, 0.8281, 0.214], ["Al", 0.3317, 0.1802, 0.5428], ["O", 0.2858, 0.4834, 0.3039], ["N", 0.2798, 0.0695, 0.6433], ["Y", 0.4018, 0.0412, 0.8072], ["N", 0.2173, 0.3599, 0.0129], ["N", 0.6998, 0.1923, 0.2784], ["O", 0.4322, 0.5796, 0.7797], ["O", 0.9927, 0.8862, 0.1167], ["Al", 0.4362, 0.4928, 0.3661], ["Y", 0.8378, 0.26, 0.159], ["O", 0.4346, 0.2564, 0.8433], ["O", 0.4708, 0.9968, 0.2338], ["O", 0.8811, 0.793, 0.6087], ["Y", 0.4428, 0.4086, 0.6823], ["O", 0.253, 0.193, 0.4082], ["O", 0.0629, 0.2193, 0.833], ["Y", 0.8148, 0.5264, 0.0179], ["Y", 0.2605, 0.8742, 0.5642], ["O", 0.6545, 0.7344, 0.1732], ["O", 0.3372, 0.7988, 0.2221], ["O", 0.0386, 0.48, 0.3787], ["O", 0.6548, 0.5936, 0.9022], ["N", 0.985, 0.0597, 0.6311]]}, "run_times": ["r²SCAN and HSE06 on the channel in our DFT code, 2 runs (3 to 12 atoms): 22 to 28 s each on 16 vCPUs (AMD EPYC, Intel Xeon).", "melt, quench and vibrations of the glass with PET-MAD, 6 runs (104 atoms): 1,314 to 2,002 s each on 4 vCPUs (AMD EPYC, Intel Xeon).", "r²SCAN relaxation of the glass in our DFT code, 6 runs (104 atoms): 103 to 409 s each on 16 vCPUs (AMD EPYC, Intel Xeon).", "levels of the glass in our DFT code, once with HSE06 and twice with dielectric-dependent PBE0, 6 runs (104 atoms): 169 to 601 s each on 16 vCPUs (AMD EPYC, Intel Xeon).", "melt and quench of the film with PET-MAD, 16 runs (130 atoms): 887 to 4,078 s each on 4 vCPUs (AMD EPYC, Intel Xeon).", "relaxation of the sheet on the film with PET-MAD and D3, 16 runs (166 atoms): 434 to 767 s each on 4 vCPUs (AMD EPYC).", "r²SCAN+rVV10 relaxation of the stack in our DFT code, 16 runs (166 atoms): 81 to 273 s each on 16 vCPUs (AMD EPYC, Intel Xeon)."]}